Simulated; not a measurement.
{"formula": "Ca2Al2Sn2O9", "space_group": "Pbcn", "property": "band gap", "method": {"name": "HSE06, without phonons or spin–orbit coupling, but for the values that name the coupling", "program": "dft"}, "notes": ["The change that spin–orbit coupling makes to the gap is from HSE06 made self-consistent with it.", "Coordinates of k are in the reciprocal axes of the conventional cell."], "values": {"band_gap_eV": 4.84, "gap_type": "direct", "valence_top_at": "Γ", "conduction_bottom_at": "Γ", "least_direct_gap_eV": 4.84, "band_gap_with_spin_orbit_eV": 4.84, "least_direct_gap_with_spin_orbit_eV": 4.84}, "structure": {"cell": {"a": 8.995, "b": 5.5, "c": 14.914}, "sites": [["Ca", "8d", 0.0669, 0.1376, 0.1459], ["Al", "8d", 0.1568, 0.3093, 0.5286], ["Sn", "8d", 0.1554, 0.3661, 0.834], ["O", "4c", 0, 0.4732, 0.25], ["O", "8d", 0.0146, 0.2279, 0.9259], ["O", "8d", 0.1618, 0.3089, 0.4095], ["O", "8d", 0.1674, 0.0353, 0.7723], ["O", "8d", 0.2271, 0.4199, 0.0717]], "relaxed_in": "r²SCAN", "starting_structure": "a measured one from the Crystallography Open Database"}, "ground_state": {"method": "r²SCAN", "program": "dft", "energy_above_hull_meV_per_atom": 0, "band_gap_eV": 3.78, "band_gap_with_spin_orbit_eV": 3.78, "magnetic_order": "none"}, "notes_on_the_results": {"notes": ["The valence bands are as high at a point near k = (0, 0.1, 0), to within 0.01 eV."], "on_the_method": {"known_error": "In our tests on crystals other than halides to which it gave 4 to 6 eV, HSE06 missed 14 measured band gaps by 0.4 eV on average, nearly always too narrow, and 28 edges of absorption by as much, either way."}}, "run_times": {"this_property": ["HSE06 single point with band energies (60 atoms, 8 k-points, bands at 5 k-points): 54 s on 32 vCPUs (AMD EPYC).", "HSE06 single point with band energies (60 atoms, 6 k-points, bands at 1 k-point): 52 s on 16 vCPUs (AMD EPYC).", "HSE06+SOC single point with band energies (60 atoms, 6 k-points, bands at 1 k-point): 8.6 min on 32 vCPUs (Intel Xeon).", "Together these used 5.3 vCPU-hours."]}}